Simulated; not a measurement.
{"material": "amorphous AlPO₄ on 4H-SiC", "family": "amorphous insulators on GaN and silicon carbide", "design": {"channel": "4H-SiC", "host": "P", "guest": "Al", "share": 0.5, "nitrogen": 0}, "what": "one periodic stack of amorphous AlPO₄ and 4H-SiC(0001), with two interfaces", "formula": "Al18C120H24O84P18Si120", "method": "Quenched from the melt with the learned potential PET-MAD, and partly relaxed in r²SCAN with the channel's inner planes held. The barriers use this stack's line-up, HSE06 edges for the channel, and dielectric-dependent PBE0 edges for the vibrating glass. The channel is two mirrored halves, whose backs are capped with hydrogen and face each other across a gap.", "check_against_measurements": {"summary": "Barriers for holes were compared with 18 photoemission values from three groups, mostly of simple oxides on GaN. A change of insulator within one group's values was 0.63 eV off, against 1.03 eV for predicting no change, but among the metal oxides alone it was hardly better than predicting no change. Barriers for electrons failed the same check (1.6 eV off, no better than no change), and oxynitrides, the interface's own dipole and the other properties are unchecked.", "properties": {"barrier for holes": {"bar": "missed, with an error in a change of 0.63 eV, where 0.5 was allowed and predicting no change gives 1.03", "least_change_taken_as_resolved": "0.65 eV"}}, "failed": {"barrier for electrons": "an error in a change of 1.63 eV, against a bar of 0.50 and 1.60 for predicting no change"}}, "known_limit": "Against 12 measured cases on GaN and SiC, ten of this method's conduction edges were within about 0.8 eV, as often high as low. MgO's was about 3 eV too low, and that of an oxide of Al and Ti 1.5 eV too high. So a change in the barrier for electrons between insulators was no better than predicting none.", "caveats": ["By our own rule, a cell is partly crystallised if its cations' strongest Bragg peak is over half a perfect crystal's. Glassy ones have 0.15 to 0.4 of it, and some lie between.", "The hybrid's gaps of these glasses can miss those of real films by about 2 eV either way. Silica's is 9.9 eV against a measured 8.9 (Afanas'ev and Stesmans, 2000), and MgO's barriers on GaN are 2.3 eV for holes and 0.1 for electrons, against a measured 1.2 and 2.8 (Supardan and colleagues, 2019)."], "against_photoemission": "This very pair wasn't compared. In the check's Al₂O₃ on 4H-SiC, the insulator's conduction edge over the channel's valence edge is 0.82 eV below one group's measured value, and the barrier for holes is 0.71 eV above one group's measured value. In the check's Al₂Hf₂O₇ on 4H-SiC, the insulator's conduction edge over the channel's valence edge is 0.24 eV below one group's measured value, and the barrier for holes is 1.01 eV above one group's measured value. This design may miss by another amount.", "quench_ps": 13.8, "partly_crystallised": false, "strongest_bragg_peak_of_the_cations": 0.233, "barriers_ev": {"electrons": 3.503, "holes": 2.423}, "r2scan_gap_at_one_k_point_ev": 1.868, "largest_force_left_ev_angstrom": 0.075, "structure_from_learned_potential": {"lattice_angstrom": [[9.228, 5.328, 0.0], [-9.228, 5.328, 0.0], [0.0, 0.0, 46.335]], "sites_fractional": [["Si", 0.9976, 0.499, 0.5926], ["Si", 0.1672, 0.8331, 0.5889], ["Si", 0.993, 0.9978, 0.5909], ["Si", 0.1659, 0.3326, 0.5944], ["Si", 0.3314, 0.6664, 0.5914], ["Si", 0.3269, 0.1587, 0.5891], ["Si", 0.501, 0.5033, 0.589], ["Si", 0.6709, 0.837, 0.5902], ["Si", 0.4999, 0.0029, 0.5891], ["Si", 0.6579, 0.334, 0.5926], ["Si", 0.8316, 0.6721, 0.5904], ["Si", 0.8296, 0.1692, 0.5944], ["C", 0.1649, 0.6652, 0.5779], ["C", 0.3321, 0.9979, 0.5752], ["C", 0.1627, 0.1649, 0.579], ["C", 0.3316, 0.5004, 0.5786], ["C", 0.5001, 0.8339, 0.5788], ["C", 0.4932, 0.3309, 0.5776], ["C", 0.6659, 0.6687, 0.576], ["C", 0.8324, 0.0035, 0.5771], ["C", 0.6635, 0.1713, 0.5782], ["C", 0.829, 0.5002, 0.5799], ["C", 0.0008, 0.8344, 0.5773], ["C", 0.001, 0.3348, 0.5793], ["Si", 0.1662, 0.6657, 0.5369], ["Si", 0.3332, 0.9998, 0.5356], ["Si", 0.1652, 0.1665, 0.5374], ["Si", 0.3323, 0.4999, 0.5373], ["Si", 0.5002, 0.8333, 0.5371], ["Si", 0.499, 0.3324, 0.5367], ["Si", 0.6669, 0.6674, 0.5362], ["Si", 0.8334, 0.0013, 0.537], ["Si", 0.6667, 0.1682, 0.5374], ["Si", 0.8324, 0.4993, 0.5377], ["Si", 0.0, 0.8336, 0.5366], ["Si", 0.0002, 0.3333, 0.5382], ["C", 0.1667, 0.5, 0.5236], ["C", 0.3333, 0.8333, 0.5236], ["C", 0.1667, 1.0, 0.5236], ["C", 0.3333, 0.3333, 0.5236], ["C", 0.5, 0.6667, 0.5236], ["C", 0.5, 0.1667, 0.5236], ["C", 0.6667, 0.5, 0.5236], ["C", 0.8333, 0.8333, 0.5236], ["C", 0.6667, 1.0, 0.5236], ["C", 0.8333, 0.3333, 0.5236], ["C", 0.0, 0.6667, 0.5236], ["C", 0.0, 0.1667, 0.5236], ["Si", 0.1667, 0.5, 0.4828], ["Si", 0.3333, 0.8333, 0.4828], ["Si", 0.1667, 1.0, 0.4828], ["Si", 0.3333, 0.3333, 0.4828], ["Si", 0.5, 0.6667, 0.4828], ["Si", 0.5, 0.1667, 0.4828], ["Si", 0.6667, 0.5, 0.4828], ["Si", 0.8333, 0.8333, 0.4828], ["Si", 0.6667, 1.0, 0.4828], ["Si", 0.8333, 0.3333, 0.4828], ["Si", 0.0, 0.6667, 0.4828], ["Si", 0.0, 0.1667, 0.4828], ["C", 0.1667, 0.6667, 0.4691], ["C", 0.3333, 0.0, 0.4691], ["C", 0.1667, 0.1667, 0.4691], ["C", 0.3333, 0.5, 0.4691], ["C", 0.5, 0.8333, 0.4691], ["C", 0.5, 0.3333, 0.4691], ["C", 0.6667, 0.6667, 0.4691], ["C", 0.8333, 0.0, 0.4691], ["C", 0.6667, 0.1667, 0.4691], ["C", 0.8333, 0.5, 0.4691], ["C", 0.0, 0.8333, 0.4691], ["C", 0.0, 0.3333, 0.4691], ["Si", 0.1667, 0.6667, 0.4284], ["Si", 0.3333, 0.0, 0.4284], ["Si", 0.1667, 0.1667, 0.4284], ["Si", 0.3333, 0.5, 0.4284], ["Si", 0.5, 0.8333, 0.4284], ["Si", 0.5, 0.3333, 0.4284], ["Si", 0.6667, 0.6667, 0.4284], ["Si", 0.8333, 0.0, 0.4284], ["Si", 0.6667, 0.1667, 0.4284], ["Si", 0.8333, 0.5, 0.4284], ["Si", 0.0, 0.8333, 0.4284], ["Si", 0.0, 0.3333, 0.4284], ["C", 1.0, 0.5, 0.4149], ["C", 0.1667, 0.8333, 0.4149], ["C", 0.0, 0.0, 0.4149], ["C", 0.1667, 0.3333, 0.4149], ["C", 0.3333, 0.6667, 0.4149], ["C", 0.3333, 0.1667, 0.4149], ["C", 0.5, 0.5, 0.4149], ["C", 0.6667, 0.8333, 0.4149], ["C", 0.5, 1.0, 0.4149], ["C", 0.6667, 0.3333, 0.4149], ["C", 0.8333, 0.6667, 0.4149], ["C", 0.8333, 0.1667, 0.4149], ["Si", 1.0, 0.5, 0.3741], ["Si", 0.1667, 0.8333, 0.3741], ["Si", 0.0, 0.0, 0.3741], ["Si", 0.1667, 0.3333, 0.3741], ["Si", 0.3333, 0.6667, 0.3741], ["Si", 0.3333, 0.1667, 0.3741], ["Si", 0.5, 0.5, 0.3741], ["Si", 0.6667, 0.8333, 0.3741], ["Si", 0.5, 1.0, 0.3741], ["Si", 0.6667, 0.3333, 0.3741], ["Si", 0.8333, 0.6667, 0.3741], ["Si", 0.8333, 0.1667, 0.3741], ["C", 0.1667, 0.6667, 0.3605], ["C", 0.3333, 0.0, 0.3605], ["C", 0.1667, 0.1667, 0.3605], ["C", 0.3333, 0.5, 0.3605], ["C", 0.5, 0.8333, 0.3605], ["C", 0.5, 0.3333, 0.3605], ["C", 0.6667, 0.6667, 0.3605], ["C", 0.8333, 0.0, 0.3605], ["C", 0.6667, 0.1667, 0.3605], ["C", 0.8333, 0.5, 0.3605], ["C", 0.0, 0.8333, 0.3605], ["C", 0.0, 0.3333, 0.3605], ["H", 0.1667, 0.6667, 0.3374], ["H", 0.3333, 0.0, 0.3374], ["H", 0.1667, 0.1667, 0.3374], ["H", 0.3333, 0.5, 0.3374], ["H", 0.5, 0.8333, 0.3374], ["H", 0.5, 0.3333, 0.3374], ["H", 0.6667, 0.6667, 0.3374], ["H", 0.8333, 0.0, 0.3374], ["H", 0.6667, 0.1667, 0.3374], ["H", 0.8333, 0.5, 0.3374], ["H", 0.0, 0.8333, 0.3374], ["H", 0.0, 0.3333, 0.3374], ["Si", 0.0074, 0.5142, 0.0006], ["Si", 0.1709, 0.8418, 0.0017], ["Si", 0.006, 0.006, 0.0015], ["Si", 0.1641, 0.3348, 0.998], ["Si", 0.3336, 0.6756, 0.999], ["Si", 0.342, 0.1685, 0.9969], ["Si", 0.5031, 0.5139, 0.997], ["Si", 0.6789, 0.845, 0.9985], ["Si", 0.5028, 0.0023, 0.0013], ["Si", 0.6711, 0.3463, 0.0023], ["Si", 0.8372, 0.6735, 0.0013], ["Si", 0.833, 0.1856, 0.0004], ["C", 0.1712, 0.6751, 0.0151], ["C", 0.3383, 0.0061, 0.0144], ["C", 0.1742, 0.1724, 0.0119], ["C", 0.3329, 0.5041, 0.0111], ["C", 0.508, 0.837, 0.0129], ["C", 0.5013, 0.3438, 0.0115], ["C", 0.6692, 0.6748, 0.0125], ["C", 0.8386, 0.0149, 0.012], ["C", 0.6671, 0.1756, 0.0142], ["C", 0.8377, 0.5075, 0.0151], ["C", 0.0017, 0.8399, 0.0153], ["C", 0.0029, 0.3425, 0.0131], ["Si", 0.1675, 0.668, 0.0548], ["Si", 0.3339, 0.0011, 0.0545], ["Si", 0.1689, 0.1676, 0.0535], ["Si", 0.3334, 0.5004, 0.0532], ["Si", 0.5013, 0.8332, 0.0539], ["Si", 0.4994, 0.3354, 0.0535], ["Si", 0.6662, 0.6678, 0.0539], ["Si", 0.8337, 0.0027, 0.0541], ["Si", 0.667, 0.1682, 0.0549], ["Si", 0.8344, 0.5015, 0.055], ["Si", 0.0004, 0.8343, 0.0551], ["Si", 0.0005, 0.3348, 0.0542], ["C", 0.1667, 0.5, 0.0678], ["C", 0.3333, 0.8333, 0.0678], ["C", 0.1667, 1.0, 0.0678], ["C", 0.3333, 0.3333, 0.0678], ["C", 0.5, 0.6667, 0.0678], ["C", 0.5, 0.1667, 0.0678], ["C", 0.6667, 0.5, 0.0678], ["C", 0.8333, 0.8333, 0.0678], ["C", 0.6667, 1.0, 0.0678], ["C", 0.8333, 0.3333, 0.0678], ["C", 0.0, 0.6667, 0.0678], ["C", 0.0, 0.1667, 0.0678], ["Si", 0.1667, 0.5, 0.1087], ["Si", 0.3333, 0.8333, 0.1087], ["Si", 0.1667, 1.0, 0.1087], ["Si", 0.3333, 0.3333, 0.1087], ["Si", 0.5, 0.6667, 0.1087], ["Si", 0.5, 0.1667, 0.1087], ["Si", 0.6667, 0.5, 0.1087], ["Si", 0.8333, 0.8333, 0.1087], ["Si", 0.6667, 1.0, 0.1087], ["Si", 0.8333, 0.3333, 0.1087], ["Si", 0.0, 0.6667, 0.1087], ["Si", 0.0, 0.1667, 0.1087], ["C", 0.1667, 0.6667, 0.1223], ["C", 0.3333, 0.0, 0.1223], ["C", 0.1667, 0.1667, 0.1223], ["C", 0.3333, 0.5, 0.1223], ["C", 0.5, 0.8333, 0.1223], ["C", 0.5, 0.3333, 0.1223], ["C", 0.6667, 0.6667, 0.1223], ["C", 0.8333, 0.0, 0.1223], ["C", 0.6667, 0.1667, 0.1223], ["C", 0.8333, 0.5, 0.1223], ["C", 0.0, 0.8333, 0.1223], ["C", 0.0, 0.3333, 0.1223], ["Si", 0.1667, 0.6667, 0.163], ["Si", 0.3333, 0.0, 0.163], ["Si", 0.1667, 0.1667, 0.163], ["Si", 0.3333, 0.5, 0.163], ["Si", 0.5, 0.8333, 0.163], ["Si", 0.5, 0.3333, 0.163], ["Si", 0.6667, 0.6667, 0.163], ["Si", 0.8333, 0.0, 0.163], ["Si", 0.6667, 0.1667, 0.163], ["Si", 0.8333, 0.5, 0.163], ["Si", 0.0, 0.8333, 0.163], ["Si", 0.0, 0.3333, 0.163], ["C", 1.0, 0.5, 0.1765], ["C", 0.1667, 0.8333, 0.1765], ["C", 0.0, 0.0, 0.1765], ["C", 0.1667, 0.3333, 0.1765], ["C", 0.3333, 0.6667, 0.1765], ["C", 0.3333, 0.1667, 0.1765], ["C", 0.5, 0.5, 0.1765], ["C", 0.6667, 0.8333, 0.1765], ["C", 0.5, 1.0, 0.1765], ["C", 0.6667, 0.3333, 0.1765], ["C", 0.8333, 0.6667, 0.1765], ["C", 0.8333, 0.1667, 0.1765], ["Si", 1.0, 0.5, 0.2174], ["Si", 0.1667, 0.8333, 0.2174], ["Si", 0.0, 0.0, 0.2174], ["Si", 0.1667, 0.3333, 0.2174], ["Si", 0.3333, 0.6667, 0.2174], ["Si", 0.3333, 0.1667, 0.2174], ["Si", 0.5, 0.5, 0.2174], ["Si", 0.6667, 0.8333, 0.2174], ["Si", 0.5, 1.0, 0.2174], ["Si", 0.6667, 0.3333, 0.2174], ["Si", 0.8333, 0.6667, 0.2174], ["Si", 0.8333, 0.1667, 0.2174], ["C", 0.1667, 0.6667, 0.231], ["C", 0.3333, 0.0, 0.231], ["C", 0.1667, 0.1667, 0.231], ["C", 0.3333, 0.5, 0.231], ["C", 0.5, 0.8333, 0.231], ["C", 0.5, 0.3333, 0.231], ["C", 0.6667, 0.6667, 0.231], ["C", 0.8333, 0.0, 0.231], ["C", 0.6667, 0.1667, 0.231], ["C", 0.8333, 0.5, 0.231], ["C", 0.0, 0.8333, 0.231], ["C", 0.0, 0.3333, 0.231], ["H", 0.1667, 0.6667, 0.2541], ["H", 0.3333, 0.0, 0.2541], ["H", 0.1667, 0.1667, 0.2541], ["H", 0.3333, 0.5, 0.2541], ["H", 0.5, 0.8333, 0.2541], ["H", 0.5, 0.3333, 0.2541], ["H", 0.6667, 0.6667, 0.2541], ["H", 0.8333, 0.0, 0.2541], ["H", 0.6667, 0.1667, 0.2541], ["H", 0.8333, 0.5, 0.2541], ["H", 0.0, 0.8333, 0.2541], ["H", 0.0, 0.3333, 0.2541], ["O", 0.8274, 0.701, 0.625], ["O", 0.1976, 0.2195, 0.7903], ["O", 0.047, 0.3611, 0.9081], ["O", 0.6252, 0.3471, 0.6284], ["O", 0.5993, 0.0536, 0.6821], ["O", 0.9742, 0.4449, 0.7646], ["O", 0.4532, 0.7419, 0.8431], ["O", 0.8296, 0.2364, 0.9613], ["O", 0.8885, 0.8538, 0.9208], ["P", 0.5074, 0.5847, 0.9283], ["Al", 0.8896, 0.8477, 0.8361], ["O", 0.6918, 0.8338, 0.6254], ["O", 0.7399, 0.8448, 0.8586], ["O", 0.2139, 0.6219, 0.9093], ["O", 0.0009, 0.2539, 0.7378], ["Al", 0.9912, 0.2589, 0.9394], ["O", 0.3617, 0.155, 0.9625], ["Al", 0.5138, 0.3726, 0.8517], ["P", 0.3165, 0.6474, 0.6605], ["O", 0.515, 0.003, 0.9672], ["O", 0.3386, 0.9854, 0.6696], ["O", 0.5157, 0.5519, 0.8584], ["Al", 0.0058, 0.6896, 0.953], ["P", 0.134, 0.0536, 0.7913], ["Al", 0.7073, 0.6708, 0.8756], ["O", 0.5116, 0.4307, 0.718], ["O", 0.8099, 0.1681, 0.6275], ["O", 0.525, 0.9913, 0.7787], ["O", 0.3552, 0.9156, 0.9194], ["P", 0.3308, 0.989, 0.637], ["O", 0.0148, 0.6933, 0.9157], ["Al", 0.2315, 0.4734, 0.8998], ["O", 0.3575, 0.514, 0.814], ["O", 0.6244, 0.2994, 0.6908], ["P", 0.6821, 0.0218, 0.7806], ["O", 0.7205, 0.9484, 0.7569], ["O", 0.1315, 0.314, 0.9636], ["O", 0.3606, 0.54, 0.6694], ["P", 0.995, 0.1742, 0.7079], ["O", 0.2607, 0.4975, 0.8626], ["O", 0.7045, 0.4883, 0.865], ["O", 0.5767, 0.1714, 0.819], ["Al", 0.3496, 0.3466, 0.8091], ["O", 0.5243, 0.5139, 0.6243], ["O", 0.8405, 0.407, 0.9219], ["P", 0.8905, 0.3022, 0.7521], ["O", 0.3868, 0.9131, 0.719], ["O", 0.7845, 0.7215, 0.8114], ["O", 0.5176, 0.5451, 0.9607], ["P", 0.8286, 0.4617, 0.8525], ["O", 0.6519, 0.5194, 0.6695], ["Al", 0.0185, 0.5299, 0.9059], ["O", 0.7656, 0.2926, 0.8567], ["O", 0.7258, 0.8628, 0.9622], ["P", 0.84, 0.6399, 0.7423], ["O", 0.5101, 0.2141, 0.8683], ["P", 0.4482, 0.9448, 0.6904], ["O", 0.0077, 0.5167, 0.6273], ["Al", 0.6248, 0.8996, 0.8441], ["O", 0.3166, 0.1164, 0.6248], ["O", 0.1969, 0.851, 0.6251], ["O", 0.6062, 0.1872, 0.926], ["O", 0.6391, 0.6038, 0.9112], ["P", 0.9952, 0.5489, 0.6606], ["O", 0.01, 0.534, 0.9658], ["P", 0.6021, 0.1661, 0.8513], ["O", 0.9715, 0.0282, 0.7174], ["O", 0.8751, 0.1626, 0.6892], ["O", 0.8852, 0.0764, 0.9297], ["O", 0.1421, 0.2599, 0.6925], ["Al", 0.7256, 0.5462, 0.8009], ["O", 0.1608, 0.5892, 0.6708], ["Al", 0.7554, 0.2365, 0.6909], ["O", 0.3283, 0.669, 0.6272], ["O", 0.3213, 0.9711, 0.8347], ["O", 0.8477, 0.6755, 0.9667], ["O", 0.3684, 0.4537, 0.9161], ["O", 0.471, 0.9992, 0.6248], ["O", 0.0755, 0.996, 0.8239], ["O", 0.2615, 0.0309, 0.7837], ["Al", 0.4308, 0.0599, 0.942], ["O", 0.4043, 0.3143, 0.659], ["Al", 0.2561, 0.3471, 0.6638], ["O", 0.1589, 0.8389, 0.9671], ["Al", 0.0182, 0.8404, 0.8971], ["O", 0.5425, 0.4128, 0.8125], ["O", 0.7047, 0.9744, 0.8107], ["Al", 0.3522, 0.7615, 0.9305], ["O", 0.4984, 0.7216, 0.9228], ["P", 0.7352, 0.2969, 0.9426], ["O", 0.7708, 0.7371, 0.7387], ["O", 0.4211, 0.7993, 0.6726], ["Al", 0.4096, 0.0262, 0.8021], ["Al", 0.8652, 0.9187, 0.7459], ["O", 0.3238, 0.2547, 0.8432], ["O", 0.0001, 0.9788, 0.7732], ["P", 0.6334, 0.4377, 0.7023], ["P", 0.3944, 0.5801, 0.8441], ["O", 0.1836, 0.3324, 0.6288], ["O", 0.9975, 0.721, 0.745], ["O", 0.8974, 0.4051, 0.6741], ["O", 0.601, 0.0317, 0.862], ["O", 0.9989, 0.994, 0.9656], ["O", 0.968, 0.5287, 0.8689], ["O", 0.8217, 0.8357, 0.6718], ["O", 0.7904, 0.5406, 0.7133], ["O", 0.9671, 0.9697, 0.6261], ["O", 0.8405, 0.497, 0.821], ["O", 0.9016, 0.7556, 0.8675], ["P", 0.8702, 0.9417, 0.9441], ["P", 0.8278, 0.8357, 0.6408], ["O", 0.3255, 0.6843, 0.965], ["O", 0.6827, 0.3599, 0.9664], ["O", 0.1516, 0.9999, 0.8836], ["O", 0.8014, 0.1873, 0.7784], ["P", 0.5506, 0.4184, 0.6463], ["Al", 0.2451, 0.0603, 0.8522], ["O", 0.774, 0.2616, 0.7294], ["O", 0.7458, 0.5243, 0.7651], ["O", 0.9846, 0.6777, 0.6653]]}, "structure_after_r2scan": {"lattice_angstrom": [[9.228, 5.328, 0.0], [-9.228, 5.328, 0.0], [0.0, 0.0, 46.335]], "sites_fractional": [["Si", 0.9966, 0.4947, 0.5925], ["Si", 0.165, 0.8297, 0.5891], ["Si", 0.9912, 0.995, 0.5912], ["Si", 0.1635, 0.3282, 0.5943], ["Si", 0.33, 0.6626, 0.5917], ["Si", 0.3255, 0.1554, 0.5896], ["Si", 0.4996, 0.5006, 0.5895], ["Si", 0.6687, 0.8342, 0.5903], ["Si", 0.4986, 0.9994, 0.5892], ["Si", 0.6567, 0.3315, 0.5926], ["Si", 0.8301, 0.6692, 0.5905], ["Si", 0.8277, 0.1664, 0.5948], ["C", 0.1637, 0.6624, 0.5782], ["C", 0.3307, 0.995, 0.5755], ["C", 0.1615, 0.1615, 0.5791], ["C", 0.3303, 0.4974, 0.5789], ["C", 0.4981, 0.8306, 0.5789], ["C", 0.4917, 0.3285, 0.5778], ["C", 0.664, 0.6657, 0.5762], ["C", 0.8307, 0.001, 0.5773], ["C", 0.6621, 0.1686, 0.5785], ["C", 0.8286, 0.498, 0.5801], ["C", 0.9995, 0.8319, 0.5774], ["C", 0.9991, 0.3311, 0.5792], ["Si", 0.1661, 0.6653, 0.5371], ["Si", 0.3329, 0.9994, 0.5358], ["Si", 0.165, 0.1657, 0.5375], ["Si", 0.3321, 0.4993, 0.5375], ["Si", 0.5, 0.8327, 0.5372], ["Si", 0.4984, 0.3319, 0.5369], ["Si", 0.6664, 0.6668, 0.5364], ["Si", 0.8332, 0.0009, 0.5372], ["Si", 0.6664, 0.1677, 0.5376], ["Si", 0.8322, 0.499, 0.5378], ["Si", 0.9999, 0.8332, 0.5368], ["Si", 0.9999, 0.3324, 0.5382], ["C", 0.1667, 0.5, 0.5236], ["C", 0.3333, 0.8333, 0.5236], ["C", 0.1667, 1.0, 0.5236], ["C", 0.3333, 0.3333, 0.5236], ["C", 0.5, 0.6667, 0.5236], ["C", 0.5, 0.1667, 0.5236], ["C", 0.6667, 0.5, 0.5236], ["C", 0.8333, 0.8333, 0.5236], ["C", 0.6667, 1.0, 0.5236], ["C", 0.8333, 0.3333, 0.5236], ["C", 0.0, 0.6667, 0.5236], ["C", 0.0, 0.1667, 0.5236], ["Si", 0.1667, 0.5, 0.4828], ["Si", 0.3333, 0.8333, 0.4828], ["Si", 0.1667, 1.0, 0.4828], ["Si", 0.3333, 0.3333, 0.4828], ["Si", 0.5, 0.6667, 0.4828], ["Si", 0.5, 0.1667, 0.4828], ["Si", 0.6667, 0.5, 0.4828], ["Si", 0.8333, 0.8333, 0.4828], ["Si", 0.6667, 1.0, 0.4828], ["Si", 0.8333, 0.3333, 0.4828], ["Si", 0.0, 0.6667, 0.4828], ["Si", 0.0, 0.1667, 0.4828], ["C", 0.1667, 0.6667, 0.4691], ["C", 0.3333, 0.0, 0.4691], ["C", 0.1667, 0.1667, 0.4691], ["C", 0.3333, 0.5, 0.4691], ["C", 0.5, 0.8333, 0.4691], ["C", 0.5, 0.3333, 0.4691], ["C", 0.6667, 0.6667, 0.4691], ["C", 0.8333, 0.0, 0.4691], ["C", 0.6667, 0.1667, 0.4691], ["C", 0.8333, 0.5, 0.4691], ["C", 0.0, 0.8333, 0.4691], ["C", 0.0, 0.3333, 0.4691], ["Si", 0.1667, 0.6667, 0.4284], ["Si", 0.3333, 0.0, 0.4284], ["Si", 0.1667, 0.1667, 0.4284], ["Si", 0.3333, 0.5, 0.4284], ["Si", 0.5, 0.8333, 0.4284], ["Si", 0.5, 0.3333, 0.4284], ["Si", 0.6667, 0.6667, 0.4284], ["Si", 0.8333, 0.0, 0.4284], ["Si", 0.6667, 0.1667, 0.4284], ["Si", 0.8333, 0.5, 0.4284], ["Si", 0.0, 0.8333, 0.4284], ["Si", 0.0, 0.3333, 0.4284], ["C", 1.0, 0.5, 0.4149], ["C", 0.1667, 0.8333, 0.4149], ["C", 0.0, 0.0, 0.4149], ["C", 0.1667, 0.3333, 0.4149], ["C", 0.3333, 0.6667, 0.4149], ["C", 0.3333, 0.1667, 0.4149], ["C", 0.5, 0.5, 0.4149], ["C", 0.6667, 0.8333, 0.4149], ["C", 0.5, 1.0, 0.4149], ["C", 0.6667, 0.3333, 0.4149], ["C", 0.8333, 0.6667, 0.4149], ["C", 0.8333, 0.1667, 0.4149], ["Si", 1.0, 0.5, 0.3741], ["Si", 0.1667, 0.8333, 0.3741], ["Si", 0.0, 0.0, 0.3741], ["Si", 0.1667, 0.3333, 0.3741], ["Si", 0.3333, 0.6667, 0.3741], ["Si", 0.3333, 0.1667, 0.3741], ["Si", 0.5, 0.5, 0.3741], ["Si", 0.6667, 0.8333, 0.3741], ["Si", 0.5, 1.0, 0.3741], ["Si", 0.6667, 0.3333, 0.3741], ["Si", 0.8333, 0.6667, 0.3741], ["Si", 0.8333, 0.1667, 0.3741], ["C", 0.1667, 0.6667, 0.3605], ["C", 0.3333, 0.0, 0.3605], ["C", 0.1667, 0.1667, 0.3605], ["C", 0.3333, 0.5, 0.3605], ["C", 0.5, 0.8333, 0.3605], ["C", 0.5, 0.3333, 0.3605], ["C", 0.6667, 0.6667, 0.3605], ["C", 0.8333, 0.0, 0.3605], ["C", 0.6667, 0.1667, 0.3605], ["C", 0.8333, 0.5, 0.3605], ["C", 0.0, 0.8333, 0.3605], ["C", 0.0, 0.3333, 0.3605], ["H", 0.1667, 0.6667, 0.3374], ["H", 0.3333, 0.0, 0.3374], ["H", 0.1667, 0.1667, 0.3374], ["H", 0.3333, 0.5, 0.3374], ["H", 0.5, 0.8333, 0.3374], ["H", 0.5, 0.3333, 0.3374], ["H", 0.6667, 0.6667, 0.3374], ["H", 0.8333, 0.0, 0.3374], ["H", 0.6667, 0.1667, 0.3374], ["H", 0.8333, 0.5, 0.3374], ["H", 0.0, 0.8333, 0.3374], ["H", 0.0, 0.3333, 0.3374], ["Si", 0.0062, 0.5064, 0.0011], ["Si", 0.1694, 0.8356, 0.0016], ["Si", 0.0048, 0.0001, 0.0015], ["Si", 0.1622, 0.3283, 0.9984], ["Si", 0.3335, 0.67, 0.9988], ["Si", 0.3407, 0.1616, 0.9968], ["Si", 0.5026, 0.5064, 0.9973], ["Si", 0.6772, 0.8381, 0.9986], ["Si", 0.5023, 0.9972, 0.0018], ["Si", 0.6708, 0.3396, 0.0023], ["Si", 0.8368, 0.6672, 0.0014], ["Si", 0.8315, 0.1775, 0.0009], ["C", 0.1709, 0.6699, 0.015], ["C", 0.3368, 0.0002, 0.0145], ["C", 0.1733, 0.1669, 0.0119], ["C", 0.3324, 0.4988, 0.011], ["C", 0.507, 0.8317, 0.0131], ["C", 0.501, 0.3377, 0.0114], ["C", 0.6686, 0.6689, 0.0125], ["C", 0.8375, 0.0087, 0.0121], ["C", 0.6666, 0.1703, 0.0146], ["C", 0.8367, 0.5017, 0.0152], ["C", 0.0011, 0.8352, 0.0153], ["C", 0.0013, 0.3361, 0.0136], ["Si", 0.1676, 0.6673, 0.0547], ["Si", 0.3333, 0.9999, 0.0545], ["Si", 0.1688, 0.1666, 0.0535], ["Si", 0.3331, 0.4994, 0.0531], ["Si", 0.5012, 0.8321, 0.0539], ["Si", 0.4992, 0.3342, 0.0534], ["Si", 0.6661, 0.6667, 0.0538], ["Si", 0.8335, 0.0018, 0.0541], ["Si", 0.667, 0.1674, 0.0549], ["Si", 0.8342, 0.5005, 0.055], ["Si", 0.0004, 0.8335, 0.055], ["Si", 0.0001, 0.3338, 0.0543], ["C", 0.1667, 0.5, 0.0678], ["C", 0.3333, 0.8333, 0.0678], ["C", 0.1667, 1.0, 0.0678], ["C", 0.3333, 0.3333, 0.0678], ["C", 0.5, 0.6667, 0.0678], ["C", 0.5, 0.1667, 0.0678], ["C", 0.6667, 0.5, 0.0678], ["C", 0.8333, 0.8333, 0.0678], ["C", 0.6667, 1.0, 0.0678], ["C", 0.8333, 0.3333, 0.0678], ["C", 0.0, 0.6667, 0.0678], ["C", 0.0, 0.1667, 0.0678], ["Si", 0.1667, 0.5, 0.1087], ["Si", 0.3333, 0.8333, 0.1087], ["Si", 0.1667, 1.0, 0.1087], ["Si", 0.3333, 0.3333, 0.1087], ["Si", 0.5, 0.6667, 0.1087], ["Si", 0.5, 0.1667, 0.1087], ["Si", 0.6667, 0.5, 0.1087], ["Si", 0.8333, 0.8333, 0.1087], ["Si", 0.6667, 1.0, 0.1087], ["Si", 0.8333, 0.3333, 0.1087], ["Si", 0.0, 0.6667, 0.1087], ["Si", 0.0, 0.1667, 0.1087], ["C", 0.1667, 0.6667, 0.1223], ["C", 0.3333, 0.0, 0.1223], ["C", 0.1667, 0.1667, 0.1223], ["C", 0.3333, 0.5, 0.1223], ["C", 0.5, 0.8333, 0.1223], ["C", 0.5, 0.3333, 0.1223], ["C", 0.6667, 0.6667, 0.1223], ["C", 0.8333, 0.0, 0.1223], ["C", 0.6667, 0.1667, 0.1223], ["C", 0.8333, 0.5, 0.1223], ["C", 0.0, 0.8333, 0.1223], ["C", 0.0, 0.3333, 0.1223], ["Si", 0.1667, 0.6667, 0.163], ["Si", 0.3333, 0.0, 0.163], ["Si", 0.1667, 0.1667, 0.163], ["Si", 0.3333, 0.5, 0.163], ["Si", 0.5, 0.8333, 0.163], ["Si", 0.5, 0.3333, 0.163], ["Si", 0.6667, 0.6667, 0.163], ["Si", 0.8333, 0.0, 0.163], ["Si", 0.6667, 0.1667, 0.163], ["Si", 0.8333, 0.5, 0.163], ["Si", 0.0, 0.8333, 0.163], ["Si", 0.0, 0.3333, 0.163], ["C", 1.0, 0.5, 0.1765], ["C", 0.1667, 0.8333, 0.1765], ["C", 0.0, 0.0, 0.1765], ["C", 0.1667, 0.3333, 0.1765], ["C", 0.3333, 0.6667, 0.1765], ["C", 0.3333, 0.1667, 0.1765], ["C", 0.5, 0.5, 0.1765], ["C", 0.6667, 0.8333, 0.1765], ["C", 0.5, 1.0, 0.1765], ["C", 0.6667, 0.3333, 0.1765], ["C", 0.8333, 0.6667, 0.1765], ["C", 0.8333, 0.1667, 0.1765], ["Si", 1.0, 0.5, 0.2174], ["Si", 0.1667, 0.8333, 0.2174], ["Si", 0.0, 0.0, 0.2174], ["Si", 0.1667, 0.3333, 0.2174], ["Si", 0.3333, 0.6667, 0.2174], ["Si", 0.3333, 0.1667, 0.2174], ["Si", 0.5, 0.5, 0.2174], ["Si", 0.6667, 0.8333, 0.2174], ["Si", 0.5, 1.0, 0.2174], ["Si", 0.6667, 0.3333, 0.2174], ["Si", 0.8333, 0.6667, 0.2174], ["Si", 0.8333, 0.1667, 0.2174], ["C", 0.1667, 0.6667, 0.231], ["C", 0.3333, 0.0, 0.231], ["C", 0.1667, 0.1667, 0.231], ["C", 0.3333, 0.5, 0.231], ["C", 0.5, 0.8333, 0.231], ["C", 0.5, 0.3333, 0.231], ["C", 0.6667, 0.6667, 0.231], ["C", 0.8333, 0.0, 0.231], ["C", 0.6667, 0.1667, 0.231], ["C", 0.8333, 0.5, 0.231], ["C", 0.0, 0.8333, 0.231], ["C", 0.0, 0.3333, 0.231], ["H", 0.1667, 0.6667, 0.2541], ["H", 0.3333, 0.0, 0.2541], ["H", 0.1667, 0.1667, 0.2541], ["H", 0.3333, 0.5, 0.2541], ["H", 0.5, 0.8333, 0.2541], ["H", 0.5, 0.3333, 0.2541], ["H", 0.6667, 0.6667, 0.2541], ["H", 0.8333, 0.0, 0.2541], ["H", 0.6667, 0.1667, 0.2541], ["H", 0.8333, 0.5, 0.2541], ["H", 0.0, 0.8333, 0.2541], ["H", 0.0, 0.3333, 0.2541], ["O", 0.8243, 0.6982, 0.625], ["O", 0.1954, 0.1637, 0.7895], ["O", 0.0453, 0.3394, 0.9086], ["O", 0.6216, 0.3421, 0.6283], ["O", 0.6, 0.0334, 0.681], ["O", 0.9633, 0.395, 0.7664], ["O", 0.4497, 0.69, 0.8407], ["O", 0.824, 0.2175, 0.9617], ["O", 0.8879, 0.8348, 0.9215], ["P", 0.5057, 0.5609, 0.9281], ["Al", 0.8833, 0.7959, 0.8357], ["O", 0.6887, 0.8313, 0.6256], ["O", 0.7327, 0.7947, 0.8572], ["O", 0.215, 0.5989, 0.9084], ["O", 0.9899, 0.2114, 0.7374], ["Al", 0.9852, 0.2386, 0.9397], ["O", 0.3587, 0.1419, 0.9626], ["Al", 0.507, 0.3195, 0.8513], ["P", 0.3099, 0.6375, 0.6609], ["O", 0.5148, 0.9957, 0.9679], ["O", 0.3379, 0.9729, 0.6698], ["O", 0.5075, 0.4988, 0.8579], ["Al", 0.0054, 0.6748, 0.9532], ["P", 0.1275, 0.9975, 0.7904], ["Al", 0.698, 0.6209, 0.8744], ["O", 0.5121, 0.387, 0.7183], ["O", 0.8092, 0.1657, 0.6279], ["O", 0.5128, 0.9307, 0.7783], ["O", 0.3571, 0.8969, 0.9197], ["P", 0.3292, 0.9816, 0.6373], ["O", 0.0139, 0.6686, 0.916], ["Al", 0.2289, 0.4468, 0.8999], ["O", 0.3469, 0.4555, 0.8139], ["O", 0.6349, 0.2804, 0.6861], ["P", 0.6728, 0.9704, 0.7791], ["O", 0.7158, 0.9016, 0.7553], ["O", 0.1242, 0.3, 0.9642], ["O", 0.3368, 0.5195, 0.6708], ["P", 0.9892, 0.1366, 0.7073], ["O", 0.2566, 0.4553, 0.8628], ["O", 0.6968, 0.4371, 0.8652], ["O", 0.5702, 0.1145, 0.8184], ["Al", 0.345, 0.2919, 0.8084], ["O", 0.5227, 0.5107, 0.6252], ["O", 0.8401, 0.3858, 0.9223], ["P", 0.8791, 0.2589, 0.7514], ["O", 0.3907, 0.9066, 0.7191], ["O", 0.7776, 0.6644, 0.8121], ["O", 0.5188, 0.5303, 0.9608], ["P", 0.821, 0.41, 0.8527], ["O", 0.6453, 0.5045, 0.6708], ["Al", 0.018, 0.5061, 0.9059], ["O", 0.7601, 0.2411, 0.8568], ["O", 0.7244, 0.8498, 0.9623], ["P", 0.8374, 0.5957, 0.7427], ["O", 0.505, 0.1616, 0.8676], ["P", 0.4492, 0.932, 0.6903], ["O", 0.0098, 0.5015, 0.6274], ["Al", 0.6196, 0.8491, 0.8421], ["O", 0.3145, 0.1094, 0.6254], ["O", 0.1935, 0.8445, 0.6255], ["O", 0.6008, 0.1724, 0.9264], ["O", 0.6343, 0.5729, 0.9109], ["P", 0.9886, 0.5262, 0.6605], ["O", 0.0089, 0.5211, 0.9663], ["P", 0.5968, 0.1133, 0.8507], ["O", 0.9724, 0.9933, 0.7169], ["O", 0.8688, 0.1232, 0.6886], ["O", 0.8812, 0.0579, 0.9288], ["O", 0.1362, 0.2289, 0.6922], ["Al", 0.7195, 0.4914, 0.8007], ["O", 0.1607, 0.6077, 0.6705], ["Al", 0.7617, 0.2121, 0.6887], ["O", 0.3281, 0.6601, 0.6277], ["O", 0.3131, 0.919, 0.8346], ["O", 0.8496, 0.6654, 0.9669], ["O", 0.3639, 0.4285, 0.9174], ["O", 0.4688, 0.9923, 0.6249], ["O", 0.0681, 0.9417, 0.823], ["O", 0.2512, 0.9694, 0.7829], ["Al", 0.4249, 0.042, 0.9423], ["O", 0.3992, 0.3066, 0.6588], ["Al", 0.2451, 0.329, 0.6635], ["O", 0.156, 0.8282, 0.9669], ["Al", 0.0072, 0.8085, 0.8971], ["O", 0.5371, 0.3586, 0.8123], ["O", 0.7019, 0.9271, 0.809], ["Al", 0.3529, 0.7409, 0.9294], ["O", 0.4979, 0.6978, 0.9221], ["P", 0.7311, 0.2795, 0.9429], ["O", 0.7708, 0.6946, 0.7387], ["O", 0.4218, 0.7839, 0.6738], ["Al", 0.3997, 0.9682, 0.8018], ["Al", 0.8634, 0.8769, 0.7445], ["O", 0.3176, 0.2021, 0.8426], ["O", 0.9927, 0.9273, 0.7725], ["P", 0.6349, 0.4075, 0.701], ["P", 0.3877, 0.5281, 0.8432], ["O", 0.1772, 0.3217, 0.6287], ["O", 0.9942, 0.6726, 0.7465], ["O", 0.9195, 0.3803, 0.6747], ["O", 0.5968, 0.9792, 0.8613], ["O", 0.9964, 0.9847, 0.9657], ["O", 0.96, 0.4846, 0.8691], ["O", 0.8165, 0.8271, 0.6716], ["O", 0.7907, 0.5031, 0.7131], ["O", 0.9645, 0.9667, 0.6266], ["O", 0.8318, 0.4408, 0.821], ["O", 0.8934, 0.7095, 0.8682], ["P", 0.868, 0.9255, 0.9439], ["P", 0.824, 0.8316, 0.6406], ["O", 0.3282, 0.6757, 0.9647], ["O", 0.6836, 0.3481, 0.9664], ["O", 0.1433, 0.9624, 0.8827], ["O", 0.7826, 0.1376, 0.7762], ["P", 0.5462, 0.4113, 0.6465], ["Al", 0.2366, 0.009, 0.8513], ["O", 0.7706, 0.2314, 0.7277], ["O", 0.7392, 0.4774, 0.7645], ["O", 0.9451, 0.6333, 0.665]]}, "definitions": "The barrier for holes is the channel's valence edge less the insulator's, and that for electrons is the insulator's conduction edge less the channel's. By our own rule, the glass's valence edge passes over one filled level for every 20 anions, which in oxides usually puts it 0.2 to 0.7 eV under the highest, and with nitrogen can put it further. Its conduction edge passes over up to as many empty levels that are spread over fewer than ten atoms.", "run_times": ["r²SCAN and HSE06 on the channel's crystal (8 atoms): 8 s on 16 vCPUs (Intel Xeon).", "melt, quench and vibrations of the glass with PET-MAD, 6 runs (114 atoms): 1,860 to 2,666 s each on 4 vCPUs (AMD EPYC, Intel Xeon).", "r²SCAN relaxation of the glass in the DFT code, 6 runs (114 atoms): 264 to 468 s each on 16 vCPUs (AMD EPYC, Intel Xeon).", "levels of the glass in the DFT code, once with HSE06 and twice with dielectric-dependent PBE0, 6 runs (114 atoms): 201 to 422 s each on 16 vCPUs (AMD EPYC).", "melt and quench of the insulator on the channel with PET-MAD, 10 runs (288 atoms): 722 to 8,036 s each on 16 vCPUs (AMD EPYC, Intel Xeon).", "r²SCAN relaxation of the stack in the DFT code, 10 runs (384 atoms): 205 to 614 s each on 16 vCPUs (AMD EPYC, Intel Xeon)."]}